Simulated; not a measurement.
{"formula": "NiSO4", "space_group": "Cmcm", "property": "relaxed structure and ground state", "method": {"name": "B3LYP", "program": "dft", "in_general": "The crystal is relaxed with density functional theory in a plane-wave PAW code, using B3LYP, a hybrid functional that was fitted to molecules, with a fifth of exact exchange, with spin. DFT starts from a learned potential's guess (PET-MAD or PET-OMat) where that lies near the starting structure, and from the starting structure too where the guess goes far. A few collinear magnetic orders are tried wherever a moment survives, and the relaxation keeps the starting symmetry unless such an order lowers it. All this is at 0 K, for perfectly ordered crystals, without zero-point energy, spin–orbit coupling, a Hubbard U or long-range dispersion forces. Here r²SCAN relaxes each crystal first and searches its magnetic orders. B3LYP then relaxes it again on a coarser k-mesh, and its energy is corrected to the usual mesh by the change that r²SCAN shows between the two. In HSE06, where we tested it, that leaves an error of about 2 meV per atom in an insulator, and up to 20 in a metal. Where both functionals give a crystal no moments and a gap of over 0.15 eV, and r²SCAN shows that the coarser mesh displaces its structure, that is corrected in the same way.", "caveats": ["Elemental Ni's magnetic order and energy are in doubt, since its d orbitals have several states. In our tests in HSE06, a ferromagnet of lower symmetry lay 0.05 eV per atom below the cubic one that was compared."]}, "notes": ["Elemental Ni's magnetic order and energy are in doubt, since its d orbitals have several states. In our tests in HSE06, a ferromagnet of lower symmetry lay 0.05 eV per atom below the cubic one that was compared."], "structure": {"cell": {"a": 5.189, "b": 7.978, "c": 6.47}, "sites": [["Ni", "4a", 0, 0, 0], ["S", "4c", 0, 0.3473, 0.25], ["O", "8f", 0, 0.2474, 0.0617], ["O", "8g", 0.2348, 0.4585, 0.25]], "relaxed_in": "B3LYP", "starting_structure": "a measured one from the Crystallography Open Database", "before_relaxation": {"space_group": "Cmcm", "cell": {"a": 5.155, "b": 7.842, "c": 6.338}, "sites": [["Ni", "4a", 0, 0, 0], ["S", "4c", 0, 0.36, 0.25], ["O", "8f", 0, 0.25, 0.05], ["O", "8g", 0.25, 0.48, 0.25]]}}, "values": {"volume_Å3_per_atom": 11.16, "density_g_per_cm3": 3.84, "formation_energy_eV_per_atom": -1.427, "band_gap_eV": 4.7, "least_direct_gap_eV": 4.97, "magnetic_order": "antiferromagnetic", "net_spin_moment_μB_per_formula_unit": 0.0, "largest_atomic_spin_moment_μB": 1.72}, "measured": ["Measured at an unlisted temperature: a = 5.155 Å, b = 7.842 Å and c = 6.338 Å (Dimaras, Acta Crystallographica 10, 313, 1957; COD 2310561). The relaxed volume is 4.5% larger. In the measured cell, the relaxed fractional coordinates put every atom within 0.19 Å of its measured place. One S atom's 4 nearest O in the measured crystal lie at a mean of 1.56 Å, and in the relaxed one the same atoms lie at a mean of 1.48 Å. Either the calculation or the measurement may be at fault, since published coordinates are often much less sure than the cell."], "notes_on_the_results": {"notes": ["Relaxed NiSO₄: space group Cmcm, 12 atoms in the primitive cell, 11.16 Å³ per atom, 3.84 g/cm³", "Neighbours: Ni has 6 O (2 at 2.01 and 4 at 2.15 Å) [NiO₆ octahedron, angles 80 to 100°]. S has 4 O (2 at 1.46 and 2 at 1.51 Å). O1 has 1 S at 1.46 Å and 1 Ni at 2.01 Å (S–O–Ni 135°). O2 has 1 S at 1.51 Å and 2 Ni at 2.15 Å. The shortest Ni–Ni distance is 3.23 Å.", "DFT ends in this structure both from the starting structure and from a learned potential's guess. Those two relaxations were in r²SCAN, from whose result B3LYP went on.", "Formation energy: −1.427 eV per atom, from ferromagnetic fcc Ni (space group Fm-3m), orthorhombic S₈ (space group Fddd) and O₂ molecules.", "Magnetism: antiferromagnetic, with no net moment. Spins are parallel out to 3.23 Å, and opposed in all of the Ni–Ni pairs at 4.76 Å and in none at 5.19 Å. The spins form alternating (010) layers, 4.0 Å apart. The moments within atomic spheres, whose radii are about 0.4 of each atom's shortest bond and so grow with it, are Ni ±1.72, O2 ±0.05 μB. r²SCAN searched the magnetic orders from ten collinear starts, and its best with opposed spins was then relaxed in B3LYP, as were parallel spins. In B3LYP it lies 9.3 meV per Ni below them. In r²SCAN itself, the best order with opposed spins lies 16.4 meV per Ni below parallel spins.", "r²SCAN had relaxed the crystal to 10.63 Å³ per atom.", "Band gap (B3LYP): 4.70 eV, indirect. The least direct gap is 4.97 eV. That is in the zone of the magnetic cell, which is twice as large as the crystal's primitive cell and folds its bands. On this structure r²SCAN's gap is 2.56 eV, and its least direct gap is 2.71 eV."]}, "run_times": {"this_calculation": ["r²SCAN single point, 19 runs: from 4 s (24 atoms, 24 k-points, spin-polarised, light settings) to 65 s (24 atoms, 144 k-points, spin-polarised) on 4 vCPUs, summing to 4.5 min.", "r²SCAN single point (24 atoms, 144 k-points, spin-polarised): 14 s on 16 vCPUs (Intel Xeon).", "r²SCAN relaxation, 2 runs (12 atoms, spin-polarised): 11 s (48 k-points, 5 steps) and 17 s (72 k-points, 7 steps) on 4 vCPUs (Intel Xeon 6975P-C).", "B3LYP single point, 2 runs (spin-polarised): 26 s (12 atoms, 48 k-points) and 36 s (24 atoms, 24 k-points) on 16 vCPUs.", "PBEsol+U single point, 2 runs (spin-polarised): 5 s (12 atoms, 3×3×3 k-mesh) and 6 s (24 atoms, 12 k-points) on 4 vCPUs (Intel Xeon).", "B3LYP single point, 2 runs (spin-polarised): 41 s (12 atoms, 48 k-points) and 1.8 min (24 atoms, 24 k-points) on 16 vCPUs (AMD EPYC).", "B3LYP relaxation, 2 runs (spin-polarised, 7 steps): 66 s (12 atoms, 48 k-points) and 98 s (24 atoms, 24 k-points) on 16 vCPUs.", "r²SCAN single point with band energies, 2 runs (24 atoms, 144 k-points, spin-polarised): 13 s (bands at 72 k-points) and 31 s (bands at 32 k-points) on 16 vCPUs (AMD EPYC).", "B3LYP single point with band energies (24 atoms, 36 k-points, bands at 2 k-points, spin-polarised): 90 s on 16 vCPUs (Intel Xeon).", "Together these used 2.7 vCPU-hours."]}}